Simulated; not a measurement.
{"formula": "ZrPdCuAl", "space_group": "P-6m2", "property": "Bader charges", "method": {"name": "r²SCAN, with Bader's analysis of the density", "program": "our DFT code", "known_error": "In our tests on over 100 crystals, our DFT code's and VASP's mean charges of an element differed by 0.01 e in the median, and by about 0.3 e at most, in perchlorates, where our DFT code's match a calculation with all the electrons."}, "notes": ["Sites are numbered by element in the order of the structure's list, and are given only where an element's atoms differ by 0.05 e or more.", "A Bader charge is not an oxidation state: in a salt it's usually smaller, and in an alloy it also counts how the atoms share the space.", "Our own script averages the atoms' charges, and gives any maximum of the density on a bond between two like atoms of a non-metal or metalloid to those atoms.", "Electrons between the atoms, as in an electride, count as an atom's unless the density has a maximum there."], "values": {"mean_charges_e": {"Zr": 1.68, "Pd": -1.87, "Cu": -1.2, "Al": 1.39}, "charges_of_unlike_sites_e": {"Zr1": 1.61, "Zr2": 1.74}, "mean_basin_volumes_Å3": {"Zr": 14.2, "Pd": 23.5, "Cu": 17.7, "Al": 9.7}}, "structure": {"cell": {"a": 4.252, "c": 8.306}, "sites": [["Zr", "1a", 0, 0, 0], ["Zr", "1d", "1/3", "2/3", 0.5], ["Pd", "2g", 0, 0, 0.33], ["Cu", "2h", "1/3", "2/3", 0.1595], ["Al", "2i", "2/3", "1/3", 0.2334]], "relaxed_in": "r²SCAN", "starting_structure": "a calculated one from the Open Quantum Materials Database"}, "ground_state": {"method": "r²SCAN", "program": "our DFT code", "energy_above_hull_meV_per_atom": 22, "magnetic_order": "none"}, "run_times": {"this_property": ["Our DFT code, r²SCAN single point with Bader charges (8 atoms, 864 k-points): 36 s on 4 vCPUs (AMD EPYC)."]}}